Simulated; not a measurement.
{"formula": "PtSnSe", "space_group": "P2_13", "property": "phonon spectrum", "method": {"name": "harmonic phonons by finite displacements in r²SCAN", "program": "The DFT code for the forces and phonopy 4.13 for the interpolation, with our own scripts for the force constants and sums", "known_error": "In our tests of r²SCAN on insulators without moments, the highest optical frequency at Γ, without any longitudinal shift, was typically 1.3% from the measured one (91 crystals) and the entropy at 298 K 1.2% (62), with nine in ten within about 6 and 4%, but one soft polar mode was 30% too low."}, "notes": ["The force constants are from frozen waves at 4 distinct wavevectors, on a superlattice that is at least 12 Å across.", "The LO–TO splitting is from Born charges and ε∞ found by perturbation theory with r²SCAN.", "The sums over the modes are given whether or not the crystal survives to each temperature, and leave out anharmonicity and thermal expansion.", "An instability between the calculated wavevectors could be missed, as could a weak one to a uniform strain.", "The Debye temperature is that of a Debye spectrum with the same mean frequency, and can lie far from the usual one, which rests on the sound waves.", "The dispersion's lines are in the reciprocal axes of the conventional cell, and run from Γ up to the wave that doubles the primitive cell. A point with * is interpolated, which is least sure for the lowest branches, and can make a real mode imaginary. At ζ = 0 the longitudinal modes have their shift for that direction.", "The values leave out spin–orbit coupling."], "structure": {"cell": {"a": 6.319}, "sites": [["Pt", "4a", 0.003, 0.003, 0.003], ["Sn", "4a", 0.378, 0.378, 0.378], ["Se", "4a", 0.6221, 0.6221, 0.6221]], "relaxed_in": "r²SCAN", "starting_structure": "a calculated one from the Materials Project"}, "values": {"has_imaginary_modes": false, "highest_frequency_cm-1": 213, "optical_frequencies_at_gamma_cm-1": [84, 84, 84, 85, 85, 85, 118, 118, 118, 141, 142, 142, 142, 153, 153, 161, 161, 161, 186, 186, 186, 192, 193, 193, 193, 194, 194, 198, 198, 198, 207, 207, 207], "frequencies_at_zone_boundary_cm-1": {"X": [55, 55, 57, 57, 95, 95, 98, 98, 103, 103, 107, 107, 130, 130, 133, 133, 158, 158, 173, 173, 183, 183, 185, 185, 190, 190, 192, 192, 194, 194, 199, 199, 202, 202, 208, 208], "M": [73, 73, 74, 74, 87, 87, 87, 87, 104, 104, 112, 112, 127, 127, 130, 130, 166, 166, 168, 168, 184, 184, 184, 184, 193, 193, 194, 194, 197, 197, 199, 199, 207, 207, 208, 208], "R": [80, 80, 80, 80, 88, 88, 88, 88, 99, 99, 99, 99, 137, 137, 137, 137, 155, 155, 155, 155, 187, 187, 187, 187, 197, 197, 197, 197, 198, 198, 198, 198, 213, 213, 213, 213]}, "dispersion_cm-1": {"(ζ, 0, 0)": {"ζ = 0": [0, 0, 0, 84, 84, 85, 85, 85, 86, 118, 118, 118, 141, 142, 142, 145, 153, 153, 161, 161, 171, 186, 186, 187, 191, 193, 193, 194, 194, 194, 198, 198, 205, 207, 207, 207], "ζ = 1/4*": [29, 30, 57, 75, 78, 87, 90, 93, 94, 112, 112, 116, 135, 135, 139, 139, 155, 160, 167, 168, 173, 185, 185, 188, 191, 192, 193, 194, 194, 195, 196, 199, 204, 206, 207, 207], "ζ = 1/2": [55, 55, 57, 57, 95, 95, 98, 98, 103, 103, 107, 107, 130, 130, 133, 133, 158, 158, 173, 173, 183, 183, 185, 185, 190, 190, 192, 192, 194, 194, 199, 199, 202, 202, 208, 208]}, "(ζ, ζ, 0)": {"ζ = 0": [0, 0, 0, 84, 84, 85, 85, 85, 86, 118, 118, 118, 141, 142, 142, 145, 153, 153, 161, 161, 171, 186, 186, 187, 191, 193, 193, 194, 194, 194, 198, 198, 205, 207, 207, 207], "ζ = 1/4*": [42, 47, 72, 78, 81, 84, 90, 90, 101, 107, 109, 113, 130, 132, 133, 138, 160, 163, 167, 172, 174, 183, 186, 187, 188, 192, 193, 195, 196, 197, 198, 199, 202, 206, 207, 208], "ζ = 1/2": [73, 73, 74, 74, 87, 87, 87, 87, 104, 104, 112, 112, 127, 127, 130, 130, 166, 166, 168, 168, 184, 184, 184, 184, 193, 193, 194, 194, 197, 197, 199, 199, 207, 207, 208, 208]}, "(ζ, ζ, ζ)": {"ζ = 0": [0, 0, 0, 84, 84, 85, 85, 85, 86, 118, 118, 118, 141, 142, 142, 145, 153, 153, 161, 161, 171, 186, 186, 187, 191, 193, 193, 194, 194, 194, 198, 198, 205, 207, 207, 207], "ζ = 1/4*": [53, 54, 79, 79, 81, 88, 90, 95, 99, 105, 106, 110, 129, 129, 131, 140, 159, 160, 170, 171, 181, 181, 184, 190, 190, 192, 193, 195, 196, 198, 198, 200, 203, 207, 208, 208], "ζ = 1/2": [80, 80, 80, 80, 88, 88, 88, 88, 99, 99, 99, 99, 137, 137, 137, 137, 155, 155, 155, 155, 187, 187, 187, 187, 197, 197, 197, 197, 198, 198, 198, 198, 213, 213, 213, 213]}}, "density_of_states": {"bin_width_cm-1": 20, "percent_of_modes": [0, 1, 3, 8, 12, 10, 11, 2, 11, 32, 11]}, "mean_frequency_cm-1": 149, "mean_frequency_by_element_cm-1": {"Pt": 126, "Sn": 148, "Se": 172}, "debye_temperature_of_the_mean_frequency_K": 285, "widest_gap_cm-1": 8, "branch_groups": [{"branches": 12, "range_cm-1": [0, 119], "kinetic_energy_percent": {"Pt": 50, "Sn": 38, "Se": 12}}, {"branches": 4, "range_cm-1": [126, 145], "kinetic_energy_percent": {"Pt": 63, "Se": 20, "Sn": 17}}, {"branches": 20, "range_cm-1": [153, 213], "kinetic_energy_percent": {"Se": 49, "Sn": 34, "Pt": 18}}], "zero_point_energy_meV_per_atom": 27.6, "vibrational_free_energy_meV_per_atom": {"50 K": 27, "100 K": 23, "200 K": 2, "298 K": -29, "600 K": -170, "1000 K": -417}, "vibrational_entropy_J_per_K_mol_atoms": {"50 K": 3.6, "100 K": 12.3, "200 K": 26.3, "298 K": 35.6, "600 K": 52.6, "1000 K": 65.3}, "isochoric_heat_capacity_J_per_K_mol_atoms": {"50 K": 7.9, "100 K": 17.1, "200 K": 22.5, "298 K": 23.8, "600 K": 24.7, "1000 K": 24.8}, "isochoric_specific_heat_at_298_K_J_per_g_K": 0.182, "mean_on_site_force_constant_N_per_m": {"Pt": 208, "Sn": 171, "Se": 145}, "rms_displacement_along_one_axis_at_298_K_Å": {"Pt": 0.065, "Sn": 0.072, "Se": 0.07}, "rms_displacement_along_one_axis_at_0_K_Å": {"Pt": 0.029, "Sn": 0.034, "Se": 0.037}}, "ground_state": {"method": "r²SCAN", "program": "dft", "energy_above_hull_meV_per_atom": 7, "magnetic_order": "none"}, "notes_on_the_results": {"notes": ["The optical frequencies at Γ are without the shift of the longitudinal modes, which takes none above the highest.", "The zone's boundary is listed only where a wave doubles the cell. The softest mode there has 49% of its kinetic energy on Pt, 35% on Sn and 16% on Se, and moves the atoms mostly across the wavevector.", "The remaining notes are on the crystal's structure and ground state.", "The crystal lies 7 meV per atom above another structure of this formula, one built by analogy with a form of PtGeSe, in space group Pca2_1.", "At its size, the gap in r²SCAN is typically 20 to 40% too narrow, by our tests, and can be under half the real one."]}, "run_times": {"this_property": ["r²SCAN single point (12 atoms, 256 k-points): 23 s on 4 vCPUs (AMD EPYC).", "r²SCAN single point, 27 runs: from 19 s (12 atoms, 256 k-points) to 73 s (24 atoms, 128 k-points) on 16 vCPUs (AMD EPYC), summing to 23 min.", "r²SCAN DFPT permittivity and Born charges with their ground state (12 atoms, 5×5×5 k-mesh, further k-points of its own for the field's response): 46 s on 16 vCPUs (AMD EPYC).", "phonopy, phonon spectrum and thermal properties from given force constants (12 atoms): 2 s on 4 vCPUs (AMD EPYC).", "phonopy, phonon density of states from given force constants (12 atoms): 2 s on 4 vCPUs (AMD EPYC).", "phonopy, phonon dispersion from given force constants (12 atoms): 1 s on 4 vCPUs (AMD EPYC).", "Together these used 6.4 vCPU-hours."]}}